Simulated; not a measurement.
{"material": "amorphous Hf₄₁La₃₇Sc₂₂ oxide", "nominal_atomic_percent": {"Hf": 15.16, "La": 13.68, "O": 63.03, "Sc": 8.13}, "how_its_cells_were_made": "The learned potential PET-MAD-S 1.6 cooled 6 melts of about 100 atoms (starting temperature 4300 to 4500 K) at 95 to 99 K/ps, with its pressure corrected to DFT's, to 45% of their starting temperature, and then to 300 K in a few ps. VASP, in r²SCAN+rVV10 without spin, then relaxed each glass's atoms and volume at 0 K. Springs kept the hot anions from pairing. So fast a quench leaves more disorder than a real glass has, and the composition may really crystallise or unmix.", "cells": 6, "density": {"method": "The volume that VASP's r²SCAN+rVV10 gave after the learned potential's quench.", "known_error": "It was 4% from the measured density (root mean square) in 45 oxide glasses and dense films.", "g_per_cm3": 7.06}, "thermal_conductivity": {"method": "Calculated by the harmonic theory of Allen and Feldman, in r²SCAN+rVV10 without spin, by our plane-wave PAW DFT code. That relaxed each cell's atoms again at its volume, to 0.003 eV/Å, and found its force constants by perturbation theory, at 500 eV and Γ. They were interpolated to 4×4×4 wavevectors, with the long-ranged forces of the Born charges. A mode's diffusivity sums its couplings to the others by the heat flux, and we gave that sum's delta function a Gaussian's standard deviation of 0.98 to 1 meV, which is four spacings of the lower half of the modes. The modes have Bose–Einstein statistics, and the structure is frozen at every temperature. Anharmonicity, the long free paths of sound waves, any electrons' heat and a film's interfaces are left out.", "known_error": "It usually reads low, and it failed its check on films. For about 55 bulk oxide glasses at room temperature, it gave a median 0.8 of the measured value, and 0.65 to 1.1 for eight in ten. About a quarter of those were measured as diffusivities, which we multiplied by our own heat capacities. For 19 oxide and nitride films the median was 0.8 too, but that range was 0.5 to 1.6, and it predicted the changes between one laboratory's films no better than assuming none. In–Zn and In–Ga–Zn oxides read 0.45 to 0.75, and no oxide of Hf or Zr could be checked. Other temperatures are nearly unchecked, and the cold values can be much lower still, as Si₃N₄'s was at 100 K.", "numerical_tests": "In tests on three to fourteen oxide cells each, other k-points, a higher cutoff or HSE06 moved the value at 300 K by under 2%. Twice the atoms moved Al₂O₃'s by 2%, and SiO₂'s by −1 ± 8%. VASP's force constants, with our own sum, agreed within 3% in two cells.", "cautions": ["Some of these results are doubtful; see the notes after them."], "at_300_k_w_per_m_k": 0.771, "its_standard_error_over_the_cells": 0.008, "by_cell_at_300_k_w_per_m_k": {"1": 0.745, "2": 0.79, "3": 0.77, "4": 0.75, "5": 0.771, "6": 0.797}, "thermal_diffusivity_at_300_k_mm2_per_s": 0.329, "by_temperature_w_per_m_k": {"100 K": 0.398, "150 K": 0.544, "200 K": 0.648, "250 K": 0.721, "300 K": 0.771, "400 K": 0.831, "500 K": 0.864, "600 K": 0.883}, "notes_on_the_results": {"cautions": ["In cell 3, some interpolated modes away from Γ are imaginary, and are left out."]}}, "minimum_thermal_conductivity": {"method": "Cahill and Pohl's formula, for comparison, with the speeds of sound from Voigt's averages of VASP's r²SCAN+rVV10 elastic constants. For those a learned potential proposed how the ions follow a strain.", "known_error": "For about 75 oxides and nitrides, the value at 300 K was a median 1.0 times the measured one, and 0.7 to 1.6 for eight in ten. Such cells' Young's moduli average about a fifth under the measured ones, so the speeds are probably a tenth low.", "longitudinal_and_transverse_speeds_km_per_s": [4.86, 2.44], "at_300_k_w_per_m_k": 0.84, "at_high_temperature_w_per_m_k": 0.93}, "thermodynamics": {"method": "Our harmonic sums over the same r²SCAN+rVV10 modes of our DFT code, at constant volume.", "known_error": "They weren't checked against measurements. They leave out anharmonicity, expansion, the glass transition and the configurational entropy.", "heat_capacity_j_per_g_k": {"100 K": 0.148, "150 K": 0.217, "200 K": 0.269, "250 K": 0.305, "300 K": 0.331, "400 K": 0.363, "500 K": 0.38, "600 K": 0.391}, "vibrational_entropy_at_300_k_j_per_k_and_mole_of_atoms": 22.2, "zero_point_energy_mev_per_atom": 60.7}, "vibrations": {"method": "Our sums over the same harmonic r²SCAN+rVV10 modes and Allen–Feldman diffusivities of our DFT code, with the cells pooled. A participation ratio is 1 where all atoms share a mode's energy equally.", "known_error": "They weren't checked against measurements. In four cells of various glasses, VASP's wavenumbers agreed within about 5 cm⁻¹ (root mean square). So small a cell describes the lowest band poorly, and overstates a localised mode's participation ratio.", "columns": ["per cent of the modes", "their mean diffusivity in mm²/s", "per cent of the conductivity at 300 K", "their mean participation ratio at Γ", "per cent of the infrared intensity at Γ, by the Born charges of every cell"], "by_wavenumber_per_cm": {"0 to 50": [2.5, 0.734, 6.9, 0.17, 0.3], "50 to 100": [9.4, 0.466, 16.6, 0.23, 1.3], "100 to 150": [10.9, 0.379, 15.3, 0.27, 2.8], "150 to 200": [9.2, 0.299, 10.0, 0.35, 5.0], "200 to 250": [8.5, 0.254, 7.5, 0.38, 9.1], "250 to 300": [8.6, 0.278, 8.0, 0.38, 14.0], "300 to 350": [8.3, 0.297, 7.7, 0.35, 17.2], "350 to 400": [7.8, 0.307, 7.0, 0.34, 14.4], "400 to 450": [7.4, 0.294, 6.0, 0.34, 11.7], "450 to 500": [7.0, 0.28, 4.9, 0.31, 9.0], "500 to 550": [5.7, 0.274, 3.6, 0.3, 5.5], "550 to 600": [4.8, 0.28, 2.8, 0.28, 3.7], "600 to 650": [3.4, 0.306, 2.0, 0.26, 2.7], "650 to 700": [2.9, 0.241, 1.2, 0.21, 1.8], "700 to 750": [2.5, 0.121, 0.5, 0.13, 1.0], "750 to 800": [0.9, 0.038, 0.0, 0.05, 0.5], "800 to 850": [0.2, 0.024, 0.0, 0.03, 0.1]}}, "dielectric_response": {"method": "Perturbation theory in r²SCAN+rVV10 by our DFT code, on a shifted 2×2×2 mesh, with the ions' part from the harmonic modes at Γ. One soft mode can dominate that part in a cell, so these are medians over every cell.", "known_error": "These weren't themselves checked against measurements. In 356 oxide cells both constants were a median 2% above those of a method in VASP, whose static constant erred by about 25% against measured oxides. That one was 1.6 to 1.8 times too high for five of nine films with much La or Zr, and only 0.4 to 0.6 of the four highest measured constants, those of Nb₂O₅, SrTa₂O₆, LaLuO₃ and a bismuth borate.", "electronic_dielectric_constant": 4.26, "static_dielectric_constant": 23.4, "mean_born_charges_e": {"Hf": 4.83, "La": 4.19, "O": -2.55, "Sc": 3.67}}, "run_times": ["r²SCAN+rVV10 relaxation, perturbation theory with a field and Allen–Feldman sums in our DFT code, 6 runs (100 to 103 atoms): 775 to 1,035 s each on 16 vCPUs (AMD EPYC)."]}